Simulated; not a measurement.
{"formula": "Ni2PtCu", "space_group": "Cmmm", "property": "magnetic ground state among collinear orders", "method": {"name": "r²SCAN", "program": "dft", "known_error": "On metals of V to Ni other than oxides and halides in our tests, it told rightly whether a magnet has a net moment or is an antiferromagnet in 82 of 96, made strong magnets' net moments 14% too large on average, and gave moments to 13 of 22 that have no magnetic order. Its competing phases and elements may have used any of our builds. Put on one zero, their energies agreed within 0.13 meV per atom in nine of ten, but about one magnetic run in fifty ended in another state."}, "notes": ["The moments are spins alone, and a site's is that within a sphere whose radius is about 0.4 of its atom's shortest bond.", "The values with spin–orbit coupling rest on a further run, with no atom moved and the spins started along c. All the others leave it out.", "Moments that are too large can reverse the polarisation's sign, as they do in iron.", "In our tests r²SCAN made most magnetic metals' net moments too large, a few by over half. A weak moment can be several times too large, and even a large one may not be real."], "caution": "Some of these results are doubtful; see the notes after them.", "values": {"magnetic_order": "ferromagnetic", "kind_of_order_is_decided_in_this_method": true, "net_moment_μB_per_formula_unit": 1.44, "magnetisation_T": 0.35, "site_moments_μB": {"Ni": 0.66, "Pt": 0.24}, "spin_polarisation_at_fermi_level_percent": -55, "with_spin_orbit": {"sizes_of_spin_moments_μB": {"Ni": 0.65, "Pt": 0.23}, "net_spin_moment_μB_per_formula_unit": 1.42}, "without_it_on_the_same_k_points": {"sizes_of_spin_moments_μB": {"Ni": 0.68, "Pt": 0.25}, "net_spin_moment_μB_per_formula_unit": 1.51}, "list_of_orders": [{"order": "parallel spins", "energy_meV_per_magnetic_atom": 0}, {"order": "spins opposed in none of the Ni–Ni pairs at 2.57 Å, all at 2.62 Å and none at 3.60 Å (no moment on Pt)", "energy_meV_per_magnetic_atom": 13.5}, {"order": "spins opposed in none of the Ni–Ni pairs at 2.57 Å, half at 2.62 Å and none at 3.60 Å (0.2 μB on only half of the Pt)", "energy_meV_per_magnetic_atom": 14.8}, {"order": "spins opposed in none of the Ni–Ni pairs at 2.57 Å, none at 2.62 Å and all at 3.60 Å (no moment on Pt)", "energy_meV_per_magnetic_atom": 16.7}, {"order": "spins opposed in all of the Ni–Ni pairs at 2.57 Å, all at 2.62 Å and all at 3.60 Å (0.5 μB on Ni and no moment on Pt)", "energy_meV_per_magnetic_atom": 41}]}, "structure": {"cell": {"a": 5.139, "b": 7.194, "c": 2.627}, "sites": [["Ni", "4e", 0.25, 0.25, 0], ["Pt", "2c", 0.5, 0, 0.5], ["Cu", "2d", 0, 0, 0.5]], "relaxed_in": "r²SCAN", "starting_structure": "a calculated one from the Alexandria database"}, "ground_state": {"method": "r²SCAN", "program": "dft", "energy_above_hull_meV_per_atom": 54}, "notes_on_the_results": {"notes": ["By their coarse meshes of k-points, the list's energies can be several meV off.", "The polarisation is averaged over about 0.1 eV, and is negative since it favours the minority spin.", "This is the lowest state found from 11 collinear starts. The list's distances and energies, per Ni, are from rougher runs with fewer k-points, on the structure relaxed from parallel spins. With the two compared states relaxed and with the full k-points, the best other state lies 14.3 meV per Ni higher. The list leaves out further states, from +21 up."]}}